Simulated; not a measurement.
{"formula": "Pd2In2O7", "space_group": "Fd-3m", "property": "relaxed structure and formation energy", "method": {"name": "r²SCAN", "program": "dft", "known_error": "On oxides and halides in our tests, it missed measured formation enthalpies by 0.07 eV per atom and volumes by 1% on average. Its competing phases and elements may have used any of our builds. Put on one zero, their energies agreed within 0.13 meV per atom in nine of ten, but about one magnetic run in fifty ended in another state."}, "notes": ["A learned potential took the relaxation's first steps, and DFT finished it. No distortion of lower symmetry was looked for, except any that an order of spins or orbitals brings, so the crystal may be unstable against one.", "The hull is built from a list of measured and predicted phases of these elements, in the same method. Most of those were relaxed by a learned potential and then loosely by DFT, which in a few left the potential's cell as it was.", "In our tests the cohesive energies of 22 transition metals missed by 0.4 eV per atom on average, and a compound carries its elements' errors in proportion.", "A label such as O1 counts that element's sites, in the structure's order.", "The formation energy is relative to fcc Pd (ferromagnetic in r²SCAN, unlike the real metal; the moments lower that metal by about 10 meV per Pd atom), tetragonal In and O₂ molecules.", "Our list of phases has no other structure of this formula, so none was compared.", "The gap of an oxide of Zn, Cd, In or tetravalent Sn in r²SCAN is often half the real one."], "structure": {"origin_choice": 2, "cell": {"a": 9.943}, "sites": [["Pd", "16c", 0, 0, 0], ["In", "16d", 0.5, 0.5, 0.5], ["O", "8b", 0.375, 0.375, 0.375], ["O", "48f", 0.3413, 0.125, 0.125]], "relaxed_in": "r²SCAN", "before_relaxation": {"source": "a calculated one from the Alexandria database", "space_group": "Fd-3m", "origin_choice": 2, "cell": {"a": 10.092}, "sites": [["Pd", "16c", 0, 0, 0], ["In", "16d", 0.5, 0.5, 0.5], ["O", "8b", 0.375, 0.375, 0.375], ["O", "48f", 0.342, 0.125, 0.125]]}}, "values": {"formation_energy_eV_per_atom": -1.183, "energy_above_hull_meV_per_atom": 0, "cohesive_energy_eV_per_atom": 4.17, "band_gap_eV": 2.12, "gap_is_direct": true, "least_direct_gap_eV": 2.12, "density_g_per_cm3": 7.49, "volume_Å3_per_atom": 11.17, "magnetic_order": "none", "dimensions_of_bonding": 3, "is_polar": false, "nearest_neighbours_Å": {"Pd–O": 1.98, "In–O": 2.15}, "neighbours": {"Pd": "6 O at 1.98 Å [PdO₆ octahedron, angles 80 to 100°]", "In": "8 O (2 at 2.15 and 6 at 2.36 Å) [distorted InO₈ cube]", "O1": "4 In at 2.15 Å", "O2": "2 Pd at 1.98 Å (125° apart) and 2 In at 2.36 Å"}, "shortest_distances_of_other_pairs_Å": {"Pd–Pd": 3.52, "Pd–In": 3.52, "In–In": 3.52}, "lowest_mixture_of_other_formulas": [{"formula": "Pd3InO6", "space_group": "Cmmm", "share_of_atoms": 0.606, "formation_energy_eV_per_atom": -0.875, "structure_is_from": "Alexandria"}, {"formula": "In2O3", "space_group": "Ia-3", "share_of_atoms": 0.303, "formation_energy_eV_per_atom": -1.851, "structure_is_from": "the Materials Project"}, {"formula": "O2", "space_group": "C2/m", "share_of_atoms": 0.091, "formation_energy_eV_per_atom": -0.028, "structure_is_from": "the Materials Project"}], "energy_above_that_mixture_meV_per_atom": -89}, "notes_on_the_results": {"notes": ["Through its 6 O, Pd shares edges with 6 In, and corners with 6 Pd (Pd–O–Pd 125°). Through its 8 O, In shares edges with 6 Pd and 6 In.", "The relaxed crystal is itself among the listed phases, one from Alexandria.", "No moments survive from a start with parallel spins.", "The band gap is direct, at Γ."]}, "run_times": {"relaxation_and_ground_state": ["The learned potential PET-MAD, first guess at the structure, which DFT may not use (22 atoms): 11 s on 4 vCPUs (AMD EPYC).", "r²SCAN single point, 2 runs (22 atoms): 13 s (6×6×6 k-mesh) and 15 s (4×4×4 k-mesh, spin-polarised) on 4 vCPUs (AMD EPYC).", "r²SCAN relaxation (22 atoms, 4×4×4 k-mesh, 5 steps): 14 s on 4 vCPUs (AMD EPYC).", "r²SCAN single point with band energies, 2 runs (22 atoms, 4×4×4 k-mesh): 9 s (bands at 2 k-points) and 12 s (bands at 20 k-points) on 4 vCPUs (AMD EPYC).", "Together these used 4.9 vCPU-minutes."]}}